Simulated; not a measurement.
{"film": "amorphous In–Ga–Zn oxide (In:Ga:Zn = 3:1:1)", "defect": "one added H", "method": "Plane-wave PAW DFT in VASP 6.6.1, with the potentials In_d, Ga_d_GW, Zn, O and H, at 450 eV, in a periodic amorphous cell of about 72 metal atoms, made self-consistent at the one k-point (¼, ¼, ¼). Each run begins with a rough one in PBEsol, which in a charged cell gives a BRMIX warning, as it starts from neutral atoms. Every run is a single point at a structure that r²SCAN relaxed in our DFT code, in a cell that a learned potential had quenched. A defect's structure is a minimum from a search about one site. It needn't be the lowest there, nor its charge the stable one. The cell has one defect for about 100 O, and a uniform background cancels any charge. Its O are matched to the perfect film's by the least movement, which also names any vacant site, and a distance from the defect is from the nearest of that site and its H. r²SCAN and LAK are meta-GGAs, and HSE06 is a screened hybrid. A quadrupole coupling, as NMR sees it, is C_Q = eQV_zz/h, where V_zz is the largest principal value in size of the electric field gradient at the nucleus, with the atoms at rest and no spin. η is that tensor's asymmetry, from 0 to 1, and near 1 the sign of C_Q means little. Q is 2.85783 for ²H, −25.58 for ¹⁷O, 772 for ¹¹⁵In, 107 for ⁷¹Ga and 122 for ⁶⁷Zn, in mb (Pyykkö, Mol. Phys. 116, 1328, 2018), the last good to 8%. The cores are frozen, so their polarisation is left out. The atoms described are any H, any hydroxyl's O, the nearest metal to any H on metal and, where electrons are trapped, the nearby metal or pair of metals whose spheres gain most s electrons in r²SCAN. Beside an H, those must also match the metals that hold the electrons in our DFT code. If that leaves no O or no metal, the most changed one is added, which is that within 4 Å whose 1s level the defect moves most, up or down. In, Ga and Zn count as bonded to O within 2.65, 2.35 and 2.5 Å, and to H within 2.45, 2.2 and 2.25, and H to O within 1.3.", "film's_making": "The film is modelled by 8 cubic, periodic and stoichiometric cells of 168 atoms, with no surface and no hydrogen of their own. A learned potential cooled each from a melt, at 10 K/ps from 1,900 to 700 K, at no pressure. r²SCAN relaxed the cells to zero pressure, though a cube keeps a shear stress of about 1 GPa, and aged them: it put a vacancy (neutral, and +2) or a proton at each O, or a hydride beside each metal atom, relaxed, undid that and relaxed again, and kept any form that was over 0.04 eV lower with no O–O or metal–metal bond. A wider search can still find lower ones. A sputtered or ALD film isn't made so, and its structure may differ.", "known_errors": "Against PySCF's r²SCAN with all electrons in 11 small molecules, the gradients at In, Ga and Zn were on average 10 to 12% too small with the usual potentials, and 2 to 4% with semicore ones, which free the next s and p shells. With either they were about 4% too small at O, and 3% too large at H. In four cells of amorphous InGaZnO₄, semicore potentials raised In's by 10%, Ga's by 9% and Zn's by 4%. No value here is corrected for that. In five defects' cells with the usual potentials, a cutoff of 600 eV or four k-points moved an element's in r²SCAN by under 1% on average. No larger cell was tried, and no second code has repeated a film.", "lab_check": "Against seven measured couplings of Zn, Ga and O in crystalline oxides and hydroxides, r²SCAN's median miss was 20%, which misses our bar of 15%, LAK's 20% and HSE06's 18%. r²SCAN's were 20 to 26% too small at three Ga, 43% at the one Zn, and up to 17% too large at three O. With semicore potentials, which we tried afterwards, its median miss was 18%. We found none at In or H, or in a film.", "series": "Quadrupole couplings: added H atoms in amorphous In–Ga–Zn oxide (In:Ga:Zn = 3:1:1)", "cell": {"name": "cell 7, site 115", "atoms_with_no_defect": "In42 Ga14 Zn14 O98", "side_Å": 12.91, "film's_density_g/cm³": 6.27}, "charge": "−1", "hydrogen_is": "a hydroxyl", "atoms_within_4_Å_of_the_defect_or_described_below,_by_their_numbers_in_this_cell,_xyz_in_Å": "H 168: 0.00 0.00 0.00; O 77: -0.98 -0.12 0.14; O 78: 1.54 0.44 0.00; Zn 64: -1.22 0.65 1.87; In 21: -1.53 0.62 -1.81; In 39: 1.76 -1.32 1.16; O 127: 0.34 0.10 -2.58; O 153: 0.15 -2.64 0.57; O 115: 0.20 -1.02 2.62; In 25: 1.68 2.30 1.02; O 158: -1.64 -1.61 -2.16; In 40: -1.90 -2.49 -0.34; O 130: 0.33 1.65 2.68; In 27: 2.72 -0.11 -1.71; O 97: -1.41 2.82 -1.18; Ga 51: 0.09 -1.80 -2.96; Ga 47: -0.67 -2.57 2.31; O 132: -3.31 0.93 -0.75; O 141: 1.98 -1.98 -2.58; O 89: 3.53 -1.50 0.04; O 140: 2.84 -0.16 2.63; O 152: -2.38 -2.62 1.68; O 76: -2.50 -0.16 3.11; In 16: 3.76 3.53 -0.40", "about_this_form": ["A wider search in r²SCAN has since found a lower form at this site and charge.", "In r²SCAN this form's highest filled level lies over the conduction edge or within 0.3 eV of it, so in a larger cell the band may take its electrons.", "Its H is bonded as at charge +1, and metals nearby trap the two further electrons. Except in Ga-rich films with no In, such forms nearly always lie over their site's form at +1 in HSE06, even with the Fermi level at the conduction edge."], "nuclei": [{"nucleus": "²H of atom 168", "is": "a hydroxyl's H", "neighbours_(and_how_many_O_each_metal_has)": "nearest O at 0.999 and 1.60 Å; its O has Zn at 1.91 Å (5 O), In at 2.15 Å (6 O), In at 2.59 Å (6 O)", "C_Q_MHz": {"r²SCAN": 0.189, "LAK": 0.186, "HSE06": 0.189}, "η": {"r²SCAN": 0.08, "LAK": 0.09, "HSE06": 0.08}}, {"nucleus": "¹⁷O of atom 77", "is": "a hydroxyl's O", "neighbours_(and_how_many_O_each_metal_has)": "Zn at 1.91 Å (5 O), In at 2.15 Å (6 O), In at 2.59 Å (6 O); H at 0.999 Å", "from_the_defect_Å": 1.0, "in_the_perfect_film": "Zn at 1.96 Å (5 O), In at 2.18 Å (5 O), In at 2.19 Å (5 O), In at 2.24 Å (6 O)", "moved_from_there_Å": 1.27, "in_the_perfect_film_in_r²SCAN": {"C_Q_MHz": -1.93, "η": 0.77}, "C_Q_MHz": {"r²SCAN": -4.12, "LAK": -4.45, "HSE06": 4.11}, "η": {"r²SCAN": 0.97, "LAK": 0.84, "HSE06": 0.99}}, {"nucleus": "¹¹⁵In of atom 16", "is": "a metal with a share of the trapped electrons", "neighbours": "O at 2.06, 2.14 and 2.15 Å; nearest metal In at 2.80 Å", "from_the_defect_Å": 5.17, "in_the_perfect_film": "O at 2.07, 2.08, 2.08, 2.09 and 2.57 Å; nearest metal In at 3.17 Å", "moved_from_there_Å": 0.26, "s_electrons_gained_in_r²SCAN": 0.17, "in_the_perfect_film_in_r²SCAN": {"C_Q_MHz": 218, "η": 0.69}, "C_Q_MHz": {"r²SCAN": -285, "LAK": -296, "HSE06": -309}, "η": {"r²SCAN": 0.99, "LAK": 0.95, "HSE06": 0.95}}, {"nucleus": "¹¹⁵In of atom 25", "is": "a metal with a share of the trapped electrons", "neighbours": "O at 2.13, 2.19, 2.21 and 2.24 Å; nearest metal In at 2.80 Å", "from_the_defect_Å": 3.03, "in_the_perfect_film": "O at 2.05, 2.12, 2.16, 2.18 and 2.24 Å; nearest metal Zn at 3.04 Å", "moved_from_there_Å": 0.41, "s_electrons_gained_in_r²SCAN": 0.08, "in_the_perfect_film_in_r²SCAN": {"C_Q_MHz": 281, "η": 0.85}, "C_Q_MHz": {"r²SCAN": 278, "LAK": 281, "HSE06": 296}, "η": {"r²SCAN": 0.26, "LAK": 0.21, "HSE06": 0.23}}], "other_atoms_within_4_Å": {"columns": "the atom (and its neighbours), its distance from the defect in Å, C_Q in MHz in the perfect film in r²SCAN, the same here in r²SCAN, LAK and HSE06, and η here in r²SCAN", "rows": ["O 78 (In3) 1.60 6.08 4.46 4.14 4.63 0.74", "Zn 64 (5 O) 2.32 -27.8 16.7 17.1 17.2 0.96", "In 21 (6 O, was 5 O) 2.45 275 -235 -234 -249 0.76", "In 39 (6 O) 2.49 279 -169 -166 -176 0.35", "O 127 (In3Ga) 2.61 -1.99 3.53 3.38 3.64 0.52", "O 153 (In2GaZn) 2.71 2.04 1.67 1.63 1.72 0.67", "O 115 (In2GaZn) 2.82 -3.53 -3.42 -3.28 -3.53 0.67", "O 158 (In3Ga, was In2Ga) 3.15 3.95 2.76 2.64 2.81 0.05", "In 40 (6 O, was 5 O) 3.15 251 313 311 329 0.90", "O 130 (In3Zn) 3.17 2.76 -2.12 -2.05 -2.21 0.91", "In 27 (6 O) 3.21 203 261 259 275 0.26", "O 97 (InGaZn) 3.37 5.61 5.78 5.38 6.03 0.26", "Ga 51 (5 O) 3.47 15.0 21.0 21.1 21.6 0.41", "Ga 47 (4 O) 3.51 24.2 26.5 26.8 27.3 0.33", "O 132 (In2Ga) 3.52 4.21 4.67 4.34 4.87 0.57", "O 141 (InGaZn2) 3.80 -2.82 -2.42 -2.33 -2.48 0.86", "O 89 (In4, was In3) 3.84 4.67 3.00 2.91 3.07 0.44", "O 140 (In4) 3.88 2.05 -2.63 -2.54 -2.72 0.45", "O 152 (In2Ga) 3.92 5.08 4.94 4.56 5.17 0.34", "O 76 (InGa2Zn) 3.99 3.36 3.48 3.35 3.56 0.88"]}, "run_times": ["r²SCAN ground state, with core levels and field gradients, in VASP, 2 runs (168 to 169 atoms): 625 to 725 s each on 16 vCPUs (AMD EPYC, Intel Xeon).", "LAK ground state, with core levels and field gradients, in VASP (169 atoms): 685 s on 16 vCPUs (Intel Xeon).", "HSE06 ground state, with core levels and field gradients, in VASP (169 atoms): 4,531 s on 16 vCPUs (AMD EPYC)."]}